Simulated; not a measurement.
{"formula": "Be4Si2O7(OH)2", "space_group": "Cmc2_1", "property": "relaxed structure and ground state", "method": {"name": "vdW-DF3-opt2", "program": "VASP 6.6.1", "in_general": "The crystal is relaxed with density functional theory in VASP, a plane-wave PAW code, using vdW-DF3-opt2, a nonlocal van der Waals functional, with spin. DFT starts from a learned potential's guess (PET-MAD or PET-OMat) where that lies near the starting structure, and from the starting structure too where the guess goes far. A few collinear magnetic orders are tried wherever a moment survives, and the relaxation keeps the starting symmetry unless such an order lowers it. All this is at 0 K, for perfectly ordered crystals, without zero-point energy, spin–orbit coupling or a Hubbard U. VASP gives the energies, forces and stresses, and our own optimiser moves the atoms and the cell, with the stress corrected for the finite cutoff."}, "values": {"volume_Å3_per_atom": 8.88, "density_g_per_cm3": 2.62, "formation_energy_eV_per_atom": -2.626, "band_gap_eV": 5.86, "least_direct_gap_eV": 6.05, "magnetic_order": "none"}, "structure": {"cell": {"a": 8.712, "b": 15.16, "c": 4.575}, "sites": [["Be", "8b", 0.1707, 0.054, 0], ["Be", "8b", 0.1724, 0.2787, 0.4953], ["H", "4a", 0, 0.1373, 0.7852], ["H", "4a", 0, 0.1965, 0.2736], ["Si", "8b", 0.1742, 0.3868, 0.9966], ["O", "4a", 0, 0.0937, 0.9438], ["O", "4a", 0, 0.2398, 0.4337], ["O", "4a", 0, 0.4199, 0.9286], ["O", "8b", 0.2035, 0.2899, 0.8462], ["O", "8b", 0.2045, 0.043, 0.351], ["O", "8b", 0.2064, 0.3761, 0.3476]], "relaxed_in": "vdW-DF3-opt2", "starting_structure": "a measured one from the Crystallography Open Database", "before_relaxation": {"space_group": "Cmc2_1", "cell": {"a": 8.713, "b": 15.268, "c": 4.568}, "sites": [["Be", "8b", 0.1726, 0.0525, 0], ["Be", "8b", 0.1736, 0.2798, 0.4947], ["H", "4a", 0, 0.1325, 0.7968], ["H", "4a", 0, 0.2006, 0.2641], ["Si", "8b", 0.1749, 0.3859, 0.9978], ["O", "4a", 0, 0.0876, 0.9416], ["O", "4a", 0, 0.2447, 0.4315], ["O", "4a", 0, 0.4153, 0.9354], ["O", "8b", 0.2062, 0.2909, 0.845], ["O", "8b", 0.2095, 0.043, 0.3503], ["O", "8b", 0.2101, 0.3757, 0.3438]]}}, "measured": ["Measured at an unlisted temperature: a = 8.713 Å, b = 15.268 Å and c = 4.568 Å (Downs and Ross, American Mineralogist 72, 979, 1987; COD 9001104). The relaxed volume is 0.6% smaller. In the measured cell, the relaxed fractional coordinates put every atom within 0.10 Å of its measured place."], "notes_on_the_results": {"notes": ["Relaxed Be₄Si₂O₇(OH)₂: space group Cmc2_1, 34 atoms in the primitive cell, 8.88 Å³ per atom, 2.62 g/cm³", "Neighbours: Be1 and Be2 have 4 O at 1.62 to 1.66 Å [BeO₄ tetrahedron, angles 106 to 115°]. H1 and H2 have 1 O at 0.98 Å, and face 1 O at 2.17 to 2.24 Å (O–H···O 176 to 178°). Si has 4 O (1 at 1.63 and 3 at 1.64 Å) [SiO₄ tetrahedron]. O1 and O2 have 1 H at 0.98 Å and 2 Be at 1.62 to 1.64 Å (Be–O–Be 133°). O3 has 2 Si at 1.63 Å (137° apart). O4, O5 and O6 have 2 Be at 1.64 to 1.66 Å and 1 Si at 1.64 Å. The shortest Be–Si distance is 2.79 Å, Be–Be 2.80 Å and Si–Si 3.03 Å.", "Formation energy: −2.626 eV per atom, from hcp Be (space group P6_3/mmc), H₂ molecules, Si (space group Fd-3m) and O₂ molecules.", "Magnetism: no moments survive from a start with parallel spins.", "Band gap (vdW-DF3-opt2): 5.86 eV, indirect, from a point near k = (0.5, 0.04, 0.41) to Γ. The least direct gap is 6.05 eV, at Γ. Here k is in the reciprocal axes of the conventional cell."]}, "run_times": {"this_calculation": ["The learned potential PET-MAD, first guess at the structure, which DFT may not use (34 atoms): 13 s on 4 vCPUs (AMD EPYC).", "VASP, vdW-DF3-opt2 single point, 2 runs (34 atoms): 79 s (16 k-points, spin-polarised, light settings) and 2.1 min (64 k-points) on 32 vCPUs.", "The learned potential PET-OMat, finite-difference Hessian to precondition DFT's relaxation (34 atoms): 15 s on 4 vCPUs (AMD EPYC).", "VASP, vdW-DF3-opt2 relaxation (34 atoms, 16 k-points, 6 steps): 3.5 min on 32 vCPUs (Intel Xeon).", "VASP, vdW-DF3-opt2 single point with band energies (34 atoms, 32 k-points, bands at 92 k-points): 4.2 min on 32 vCPUs (Intel Xeon).", "Together these used 6.0 vCPU-hours."]}}